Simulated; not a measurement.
{"formula": "YPd6In5", "space_group": "Cmmm", "property": "optical response and colour of a metal", "method": {"name": "r²SCAN", "program": "dft", "known_error": "In our tests on 21 metals, its reflectance near 633 nm missed the measured one by 4 percentage points in the median, but by 19 to 28 in copper, TiN and AuAl₂, and in an earlier test by 38 in VN."}, "notes": ["The spectrum is that of independent particles, without local fields or spin–orbit coupling. The free electrons' damping isn't calculated, but taken as 0.1 eV. The transitions between bands are smeared by 0.1 eV, and their lifetimes, which would smooth peaks and dips, are left out.", "A reflectance is a flat surface's at normal incidence, and the colour is that of its mirror reflection in daylight. They and ε are means over polarisations. The film is free-standing and has that mean ε, and the sunlight is AM1.5G. The sphere is far smaller than the wavelength, and a value for a range is a mean over photon energy.", "The lowest plasmon is taken as the first energy at which ε₁ rises through zero with an ε₂ under 2, or under 5 if that zero is sharp. The strongest peak of energy loss can lie far higher. Over 8 eV ε₁ often grazes zero, so the plasmon can be many eV wide, and another zero could have counted. Its energy hasn't been tested against measurement."], "structure": {"cell": {"a": 4.681, "b": 13.96, "c": 6.626}, "sites": [["Y", "2a", 0, 0, 0], ["Pd", "4l", 0, 0.5, 0.2617], ["Pd", "8n", 0, 0.1724, 0.2565], ["In", "2d", 0, 0, 0.5], ["In", "4i", 0, 0.3344, 0], ["In", "4j", 0, 0.3364, 0.5]], "relaxed_in": "r²SCAN", "starting_structure": "a calculated one from the Alexandria database"}, "values": {"unscreened_plasma_energy_of_free_electrons_eV": 5.19, "least_unscreened_plasma_energy_over_polarisations_eV": 4.57, "polarisation_of_plasmon_and_onset": "along a", "lowest_plasmon_eV": 11.86, "interband_onset_eV": null, "reflectance_percent": {"450 nm": 49, "550 nm": 52, "633 nm": 56, "650 nm": 57}, "permittivity_at_633_nm": {"ε1": -5.1, "ε2": 14}, "interband_ε2": {"0.5 eV": 60, "0.75 eV": 41, "1 eV": 33, "1.25 eV": 16, "1.5 eV": 13, "2 eV": 14, "3 eV": 9.1, "5 eV": 7.6}, "plasmonic_quality_−ε1/ε2_at_633_nm": 0.36, "colour_CIELAB": {"L*": 78, "a*": 1, "b*": 4, "C*": 4}, "sunlight_absorbed_by_an_opaque_piece_percent": 36, "daylight_through_a_10_nm_film_percent": 32, "width_of_hyperbolic_range_eV": 0.0, "absorption_of_a_small_sphere_in_water_um2_per_um3": {"400 to 700 nm": 22, "700 to 1350 nm": 6.3}, "mean_interband_ε2_from_800_to_2500_nm": 30}, "ground_state": {"method": "r²SCAN", "program": "dft", "energy_above_hull_meV_per_atom": 18, "magnetic_order": "none"}, "notes_on_the_results": {"notes": ["The free electrons' plasma energy is 5.19 eV (6.0 along a, 4.6 along b and 4.9 along c). The plasmon is given for light polarised along a, where the crystal conducts best. That polarisation's ε₁ first rises through zero at 3.11 eV, but with an ε₂ of 9.6 that is too damped to count as a plasmon. The lowest zero that is sharp, or has little loss, is the plasmon at 11.86 eV.", "For light polarised along a, the ε₂ of the transitions between bands is already over 1 at 0.3 eV, the lowest energy that is looked at, so no onset is given. A clear window, in which it stays under 1 just above the plasmon, is looked for only where the plasmon lies under 5 eV.", "At 633 nm, by axis, ε is −2.8 + 11i along a, −6.6 + 17i along b and −6.0 + 15i along c. Depending on the polarisation, it reflects 50% along a, 60% along b and 58% along c, a contrast of 10 points.", "The absorption of a small sphere of it in water has no strong, clear peak between 0.5 and 5 eV, but rises to 59 μm² per μm³ by 5 eV. The sphere's plasmon needs ε₁ near −3.5 and a small ε₂.", "From 4.67 eV to 5.23 eV, ε₁ is negative for one polarisation and positive for another, and that is the widest of several such stretches. But to count as hyperbolic it has to be larger in size than ε₂ in both, and no such range is 0.05 eV wide. Within that stretch it comes nearest at 5.08 eV, where ε is −0.63 + 7.4i along a, 0.45 + 7.4i along b and −0.92 + 7.8i along c."]}, "run_times": {"this_property": ["r²SCAN single point with independent-particle optics (12 atoms, 320 k-points, 80-point k-mesh for the optics, 193 bands, k·p interpolation between the k-points): 2.2 min on 4 vCPUs (AMD EPYC)."]}}